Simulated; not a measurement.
{"formula": "YHI", "space_group": "R-3m", "property": "relaxed structure and formation energy", "method": {"name": "r²SCAN+rVV10", "program": "dft", "known_error": "On layered crystals in our tests, it missed measured formation enthalpies by 0.08 eV per atom and volumes by 1.9% on average. Its competing phases and elements may have used any of our builds. Put on one zero, their energies agreed within 0.13 meV per atom in nine of ten, but about one magnetic run in fifty ended in another state."}, "notes": ["A learned potential took the relaxation's first steps, and DFT finished it. No distortion of lower symmetry was looked for, except any that an order of spins or orbitals brings, so the crystal may be unstable against one.", "The values with spin–orbit coupling rest on a further run, with no atom moved. All the others leave it out.", "The hull is built from a list of measured and predicted phases of these elements, in the same method. Most of those were relaxed by a learned potential and then loosely by DFT, which in a few left the potential's cell as it was.", "In our tests the cohesive energies of 22 transition metals missed by 0.4 eV per atom on average, and a compound carries its elements' errors in proportion.", "The states at the Fermi level are averaged over about 0.1 eV.", "The formation energy leaves out zero-point energy, which matters with so much hydrogen.", "The formation energy is relative to hcp Y (ferromagnetic in r²SCAN+rVV10, unlike the real metal; the moments lower that metal by about 40 meV per Y atom), H₂ molecules and solid I₂.", "Our list of phases has no other structure of this formula, so none was compared."], "structure": {"cell": {"a": 3.943, "c": 31}, "sites": [["Y", "6c", 0, 0, 0.124], ["H", "6c", 0, 0, 0.1948], ["I", "6c", 0, 0, 0.3902]], "relaxed_in": "r²SCAN+rVV10", "before_relaxation": {"source": "a calculated one from the Alexandria database", "space_group": "R-3m", "cell": {"a": 3.959, "c": 32.287}, "sites": [["Y", "6c", 0, 0, 0.1253], ["H", "6c", 0, 0, 0.1938], ["I", "6c", 0, 0, 0.3941]]}}, "values": {"formation_energy_eV_per_atom": -1.199, "energy_above_hull_meV_per_atom": 0, "cohesive_energy_eV_per_atom": 3.91, "band_gap_eV": 0.0, "states_at_fermi_level_per_eV_per_atom": 0.11, "unenhanced_sommerfeld_coefficient_mJ_per_K2_per_mol_of_atoms": 0.27, "density_g_per_cm3": 5.18, "volume_Å3_per_atom": 23.19, "magnetic_order": "none", "formation_energy_with_spin_orbit_eV_per_atom": -1.191, "band_gap_with_spin_orbit_eV": 0.0, "states_at_fermi_level_with_spin_orbit_per_eV_per_atom": 0.11, "dimensions_of_bonding": 2, "is_polar": false, "nearest_neighbours_Å": {"Y–H": 2.2, "Y–I": 3.08}, "neighbours": {"Y": "4 H (1 at 2.20 and 3 at 2.32 Å) and 3 I at 3.08 Å", "H": "4 Y (1 at 2.20 and 3 at 2.32 Å)", "I": "3 Y at 3.08 Å"}, "shortest_distances_of_other_pairs_Å": {"Y–Y": 3.49}, "lowest_mixture_of_other_formulas": [{"formula": "YH2", "space_group": "Fm-3m", "share_of_atoms": 0.5, "formation_energy_eV_per_atom": -0.824, "structure_is_from": "the Materials Project"}, {"formula": "YI2", "space_group": "R3m", "share_of_atoms": 0.5, "formation_energy_eV_per_atom": -1.493, "structure_is_from": "Alexandria"}], "energy_above_that_mixture_meV_per_atom": -41}, "notes_on_the_results": {"notes": ["Through its 4 H and 3 I, Y shares edges with 9 Y.", "The strongest bonds, judged by their lengths, form layers, and the shortest contact between those is I–I at 4.20 Å.", "The relaxed crystal is itself among the listed phases, one from Alexandria.", "No lower state came from starting with parallel spins.", "It has no gap, as the valence and conduction bands overlap, by at least 0.25 eV.", "With spin–orbit coupling it has no gap, as the valence and conduction bands overlap by at least 0.25 eV. Without it there is none, as they overlap by at least 0.25 eV. The two overlaps come from different k-points, so a change in them needn't all be the coupling's."]}, "run_times": {"relaxation_and_ground_state": ["The learned potential PET-MAD, first guess at the structure, which DFT may not use (6 atoms): 10 s on 4 vCPUs (Intel Xeon).", "r²SCAN+rVV10 single point, 4 runs (6 atoms): from 8 s (338 k-points, light settings) to 13 s (338 k-points, spin-polarised, light settings) on 4 vCPUs (Intel Xeon), summing to 44 s.", "r²SCAN+rVV10 relaxation, 2 runs (6 atoms): 4 s (784 k-points, 4 steps) and 5 s (338 k-points, 7 steps) on 16 vCPUs (AMD EPYC).", "r²SCAN+rVV10 single point with band energies, 2 runs (6 atoms, 432 k-points): 5 s (bands at 595 k-points) and 7 s (bands at 208 k-points) on 16 vCPUs.", "r²SCAN+rVV10 single point with band energies (6 atoms, 432 k-points, bands at 8 k-points): 9 s on 4 vCPUs (Intel Xeon).", "r²SCAN+rVV10 single point with density of states (6 atoms, 169 k-points, 1,352-point k-mesh for the density of states): 14 s on 4 vCPUs (Intel Xeon).", "r²SCAN+rVV10+SOC single point with density of states (6 atoms, 169 k-points, 1,352-point k-mesh for the density of states): 21 s on 16 vCPUs (Intel Xeon).", "r²SCAN+rVV10+SOC single point with band energies (6 atoms, 169 k-points, bands at 10 k-points): 3 s on 16 vCPUs (AMD EPYC).", "Together these used 17 vCPU-minutes."]}}